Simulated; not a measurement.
{"formula": "ZnHfO3", "space_group": "R-3c", "property": "effective masses", "method": {"name": "r²SCAN without spin–orbit coupling or phonons, as the bare bands' conductivity masses, averaged over each edge's carriers at 300 K", "program": "The DFT code and BoltzTraP2 26.3.1", "known_error": "In our tests against HSE06 with spin–orbit coupling, r²SCAN's mean masses were 8% off for the electrons of 12 semiconductors and 13% off for the holes of nine, which were mostly too light."}, "notes": ["A carrier's mass is the harmonic mean over directions.", "The distance to the next band is the least at one k-point, among the states within 0.1 eV of the edge.", "Coordinates of k are in the reciprocal axes of the conventional cell.", "The remaining notes are on the crystal's structure and ground state.", "The gap in r²SCAN is typically 20 to 30% too narrow, by our tests."], "values": {"electron_mass_mₑ": 0.42, "electron_masses_by_direction_mₑ": {"in the ab plane": 0.37, "along c": 0.57}, "electron_density_of_states_mass_mₑ": 0.41, "effective_density_of_conduction_states_at_300_K_per_cm3": 6.7e+18, "conduction_bottom_at": "Γ", "distance_to_the_next_conduction_band_eV": 1.35, "hole_mass_mₑ": 1.4, "hole_masses_by_direction_mₑ": {"in the ab plane": 1.0, "along c": 4.3}, "hole_density_of_states_mass_mₑ": 4.1, "effective_density_of_valence_states_at_300_K_per_cm3": 2e+20, "valence_top_at": "near k = (0, 0.04, 0.48)", "distance_to_the_next_valence_band_eV": 0.0}, "structure": {"cell": {"a": 5.321, "c": 14.444}, "sites": [["Zn", "6a", 0, 0, 0.25], ["Hf", "6b", 0, 0, 0], ["O", "18e", 0.3599, 0, 0.25]], "relaxed_in": "r²SCAN", "starting_structure": "a calculated one from the Open Quantum Materials Database"}, "ground_state": {"method": "r²SCAN", "program": "dft", "energy_above_hull_meV_per_atom": 79, "magnetic_order": "none"}, "run_times": {"this_property": ["r²SCAN single point with band energies, 4 runs (10 atoms, 108 k-points): from 4 s (bands at 1 k-point) to 17 s (bands at 180 k-points) on 4 vCPUs (AMD EPYC), summing to 38 s.", "r²SCAN single point with band energies, 3 runs (10 atoms, 108 k-points): from 7 s (bands at 260 k-points) to 9 s (bands at 320 k-points) on 16 vCPUs (AMD EPYC), summing to 23 s.", "BoltzTraP2, band interpolation and Boltzmann transport (10 atoms, 6 bands, 556 irreducible k-points): 41 s on 4 vCPUs (Intel Xeon).", "Together these used 11 vCPU-minutes."]}}